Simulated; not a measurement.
{"formula": "Ca3Ni2Ga2", "space_group": "Pbcm", "property": "core-level shift in X-ray photoemission", "of": {"line": "Ga 2p", "reference": "gallium, in space group 64"}, "method": {"name": "r²SCAN without spin–orbit coupling, with a core electron lifted to the Fermi level on one atom in a supercell of 56 atoms, and the valence electrons relaxed (ΔSCF). Our own script subtracts the reference crystal's result", "program": "VASP 6.6.1", "known_error": "In our tests on 43 lines of metals it missed the measured shifts by 0.3 eV on average, and Pd's and Pt's in intermetallics were about 0.6 too high."}, "notes": ["The sites of Ga are numbered as the structure lists them, and a value without a site is the mean over its atoms.", "A positive shift is a higher binding energy than the reference's. The initial-state part is from the level's depth in the ground state, and the screening part is positive where the hole is screened less well than in the reference. Satellites, vibrations and surfaces are left out.", "The level's depth is from the crystal's own cell, and the screening part from two runs of the supercell with the same settings, with the hole and without. There the hole's atom is a species of its own, and the others may have softer PAW files.", "The reference was calculated at its measured structure."], "values": {"binding_energy_from_the_fermi_level_eV": 1115.46, "binding_energy_shift_eV": -0.94, "initial_state_part_eV": -0.74, "screening_part_eV": -0.2, "binding_energy_from_the_fermi_level_by_site_eV": {"Ga1": 1115.54, "Ga2": 1115.38}, "binding_energy_shift_by_site_eV": {"Ga1": -0.86, "Ga2": -1.02}, "initial_state_part_by_site_eV": {"Ga1": -0.75, "Ga2": -0.74}, "screening_part_by_site_eV": {"Ga1": -0.11, "Ga2": -0.28}, "counted_from": "the Fermi level", "reference_counted_from": "the Fermi level"}, "structure": {"cell": {"a": 5.71, "b": 7.862, "c": 13.069}, "sites": [["Ca", "4d", 0.1452, 0.2348, 0.25], ["Ca", "8e", 0.3582, 0.6085, 0.5988], ["Ni", "8e", 0.1231, 0.5261, 0.0873], ["Ga", "4c", 0.1129, 0.25, 0], ["Ga", "4d", 0.3233, 0.5826, 0.25]], "relaxed_in": "r²SCAN", "starting_structure": "a calculated one from the Alexandria database"}, "ground_state": {"method": "r²SCAN", "program": "our DFT code", "energy_above_hull_meV_per_atom": 0, "magnetic_order": "none"}, "run_times": {"this_property": ["VASP, r²SCAN ground state with its core levels, 2 runs: 2.0 min (4 atoms, 2,700 k-points) and 21 min (28 atoms, 150 k-points) on 16 vCPUs (AMD EPYC).", "VASP, r²SCAN ΔSCF core-level binding energy from a ground state and a core-hole run, 3 runs: from 2.7 min (32 atoms, 36 k-points) to 18 min (56 atoms, 24 k-points) on 16 vCPUs, summing to 36 min.", "Together these used 16 vCPU-hours.", "Its runs, timed or not, include those on its reference."]}}